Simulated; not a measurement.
{"formula": "YPd2F8", "space_group": "C2/m", "property": "phonon spectrum", "method": {"name": "harmonic phonons by finite displacements in r²SCAN", "program": "Our DFT code for the forces and phonopy 4.13 for the interpolation, with our own scripts for the force constants and sums", "known_error": "In our tests of r²SCAN, 11 of 136 crystals with a measured structure had an imaginary mode, and in 7 crystals whose lowest mode was at 20i to 73i cm⁻¹, VASP's lay within 9 cm⁻¹ of it."}, "notes": ["The force constants are from frozen waves at 6 distinct wavevectors, on a superlattice that is at least 9 Å across.", "The electrons are smeared by 0.15 eV, which weakens any anomaly that comes from the Fermi surface.", "The zone's boundary is listed only where a wave doubles the cell.", "The k-points can move a metal's low modes far: in our tests a denser mesh raised one by half in one metal, and made a large imaginary one real in another.", "The spectrum is that of this magnetic state, and weak moments that the real metal lacks could hide an instability.", "The dispersion's lines are in the reciprocal axes of the conventional cell, and run from Γ up to the wave that doubles the primitive cell. A point with * is interpolated, which is least sure for the lowest branches, and can make a real mode imaginary. On a superlattice under 10 Å across, a low mode with * can be off by half or more, as one was in our test of HfVGe.", "A negative frequency is an imaginary one.", "Wavevectors q are in the reciprocal axes of the conventional cell.", "The remaining notes are on the crystal's structure and ground state.", "Without a U, r²SCAN can turn an insulating oxide or halide with moments into a metal.", "r²SCAN can give a metal moments that are too large, or that the real one lacks, and can choose the wrong order."], "caution": "Some of these results are doubtful; see the notes after them.", "values": {"has_imaginary_modes": true, "most_imaginary_frequency_cm-1": -142, "most_imaginary_at": "q = (1/2, 1/2, 1/2)", "highest_frequency_cm-1": 619, "optical_frequencies_at_gamma_cm-1": [69, 74, 78, 94, 122, 124, 140, 141, 187, 203, 203, 220, 223, 229, 238, 241, 267, 284, 285, 295, 312, 315, 431, 453, 500, 504, 514, 516, 519, 593], "frequencies_at_zone_boundary_cm-1": {"q = (1/2, 1/2, 1/2)": [-142, -39, 38, 50, 71, 81, 84, 96, 102, 104, 144, 147, 170, 173, 197, 216, 222, 231, 238, 255, 274, 291, 300, 301, 322, 434, 449, 490, 505, 507, 520, 522, 599], "q = (1, 0, 1/2)": [-135, -61, 45, 71, 72, 79, 97, 110, 116, 120, 126, 137, 153, 164, 186, 209, 225, 227, 240, 246, 285, 289, 306, 308, 311, 443, 473, 500, 500, 514, 518, 520, 566], "q = (0, 0, 1/2)": [-110, -57, 21, 43, 65, 75, 80, 83, 89, 118, 122, 139, 173, 188, 216, 224, 227, 228, 230, 255, 267, 268, 296, 322, 328, 436, 443, 500, 503, 511, 514, 518, 578], "q = (1, 0, 0)": [35, 43, 55, 83, 100, 104, 107, 108, 130, 135, 140, 171, 180, 202, 216, 229, 238, 240, 248, 264, 267, 273, 292, 317, 332, 443, 484, 502, 504, 516, 516, 519, 582], "q = (1/2, 1/2, 0)": [38, 55, 61, 71, 71, 74, 86, 113, 114, 148, 173, 173, 196, 213, 215, 224, 227, 243, 255, 264, 272, 282, 298, 305, 323, 436, 447, 504, 506, 509, 515, 524, 619]}, "dispersion_cm-1": {"(ζ, 0, 0)": {"ζ = 0": [0, 0, 0, 69, 74, 78, 94, 122, 124, 140, 141, 187, 203, 203, 220, 223, 229, 238, 241, 267, 284, 285, 295, 312, 315, 431, 453, 500, 504, 515, 516, 519, 593], "ζ = 1/2*": [25, 33, 65, 74, 84, 92, 93, 102, 126, 130, 157, 180, 189, 197, 222, 226, 227, 242, 251, 264, 273, 279, 293, 318, 325, 442, 460, 500, 503, 515, 516, 519, 591], "ζ = 1": [35, 43, 55, 83, 100, 104, 107, 108, 130, 135, 140, 171, 180, 202, 216, 229, 238, 240, 248, 264, 267, 273, 292, 317, 332, 443, 484, 502, 504, 516, 516, 519, 582]}, "(0, ζ, 0)": {"ζ = 0": [0, 0, 0, 69, 74, 78, 94, 122, 124, 140, 141, 187, 203, 203, 220, 223, 229, 238, 241, 267, 284, 285, 295, 312, 315, 431, 453, 500, 504, 515, 516, 519, 593], "ζ = 1/2*": [36, 55, 62, 64, 78, 80, 90, 105, 128, 141, 173, 179, 186, 212, 217, 225, 238, 240, 247, 265, 270, 284, 293, 314, 316, 439, 441, 501, 507, 516, 518, 524, 615], "ζ = 1": [35, 43, 55, 83, 100, 104, 107, 108, 130, 135, 140, 171, 180, 202, 216, 229, 238, 240, 248, 264, 267, 273, 292, 317, 332, 443, 484, 502, 504, 516, 516, 519, 582]}, "(0, 0, ζ)": {"ζ = 0": [0, 0, 0, 69, 74, 78, 94, 122, 124, 140, 141, 187, 203, 203, 220, 223, 229, 238, 241, 267, 284, 285, 295, 312, 315, 431, 453, 500, 504, 515, 516, 519, 593], "ζ = 1/4*": [-49, 18, 25, 48, 74, 76, 83, 111, 124, 126, 139, 170, 186, 206, 212, 216, 222, 230, 236, 251, 275, 282, 293, 318, 319, 432, 449, 500, 504, 510, 517, 518, 585], "ζ = 1/2": [-110, -57, 21, 43, 65, 75, 80, 83, 89, 118, 122, 139, 173, 188, 216, 224, 227, 228, 230, 255, 267, 268, 296, 322, 328, 436, 443, 500, 503, 511, 514, 518, 578]}}, "density_of_states": {"bin_width_cm-1": 40, "percent_of_modes": [2, 11, 10, 8, 8, 13, 8, 10, 2, 0, 2, 4, 13, 2, 2, 1], "percent_imaginary": 2.8}, "mean_frequency_cm-1": null, "zero_point_energy_meV_per_atom": null, "vibrational_entropy_J_per_K_mol_atoms": null, "isochoric_heat_capacity_J_per_K_mol_atoms": null}, "structure": {"cell": {"a": 9.282, "b": 7.097, "c": 4.913, "beta": 99.37}, "sites": [["Y", "2a", 0, 0, 0], ["Pd", "4i", 0.3792, 0, 0.738], ["F", "4i", 0.1666, 0, 0.7388], ["F", "4i", 0.4099, 0, 0.2527], ["F", "8j", 0.1188, 0.2224, 0.2506]], "relaxed_in": "r²SCAN", "starting_structure": "a calculated one from the Alexandria database"}, "ground_state": {"method": "r²SCAN", "program": "our DFT code", "energy_above_hull_meV_per_atom": 111, "magnetic_order": "antiferromagnetic"}, "notes_on_the_results": {"notes": ["The imaginary modes weren't calculated again with more k-points, although too few can make one where the bands are steep.", "There are imaginary modes at 3 of the 6 wavevectors that were calculated. The lowest calculated mode is 142i cm⁻¹ at q = (1/2, 1/2, 1/2). It has 97% of its kinetic energy on F, and moves the atoms mostly along c. F moves furthest. So in r²SCAN the crystal would distort at 0 K, but that functional can invent such a mode in a magnetic metal. In our test it gave a stable ferromagnet (hcp Co) a mode of about 250i cm⁻¹ in two codes, where PBEsol has a real one at 266 cm⁻¹.", "The sums over the modes don't count as values, since they need every mode to be real. With every imaginary mode, which is 2.8% of all, taken as a real one of the same size, the sums over the zone give a mean frequency of 254 cm⁻¹, a zero-point energy of 47.3 meV per atom, and at 298 K an entropy of 28.2 and a heat capacity of 21.4 J/(K·mol of atoms). The lowest gap in the spectrum runs from 332 to 431 cm⁻¹.", "It's calculated as a metal, without LO–TO splitting, so if the real crystal has a gap, the top of each band of modes may be too low.", "The forces are those of its calculated antiferromagnetic order at 0 K.", "The remaining notes are on the crystal's structure and ground state.", "The ground state's Fermi level lies about 0.5 eV below a gap of about 0.4 eV, with 1 hole between them for every 11 atoms."]}, "run_times": {"this_property": ["Our DFT code, r²SCAN single point, 92 runs (spin-polarised): from 22 s (11 atoms, 432 k-points) to 84 s (22 atoms, 6×6×6 k-mesh) on 16 vCPUs (AMD EPYC), summing to 84 min.", "phonopy, phonon spectrum and thermal properties from given force constants (11 atoms): 2 s on 4 vCPUs (AMD EPYC).", "phonopy, phonon density of states from given force constants (11 atoms): 2 s on 4 vCPUs (AMD EPYC).", "phonopy, phonon dispersion from given force constants (11 atoms): 2 s on 4 vCPUs (AMD EPYC).", "Together these used 22 vCPU-hours."]}}